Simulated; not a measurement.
{"formula": "Ti5B2Bi", "space_group": "I4/mcm", "property": "Bader charges", "method": {"name": "r²SCAN, with Bader's analysis of the density", "program": "our DFT code", "known_error": "In our tests on over 100 crystals, our DFT code's and VASP's mean charges of an element differed by 0.01 e in the median, and by about 0.3 e at most, in perchlorates, where our DFT code's match a calculation with all the electrons."}, "notes": ["Sites are numbered by element in the order of the structure's list, and are given only where an element's atoms differ by 0.05 e or more.", "A Bader charge is not an oxidation state: in a salt it's usually smaller, and in an alloy it also counts how the atoms share the space.", "Our own script averages the atoms' charges, and gives any maximum of the density on a bond between two like atoms of a non-metal or metalloid to those atoms.", "Electrons between the atoms, as in an electride, count as an atom's unless the density has a maximum there.", "The values leave out spin–orbit coupling.", "The remaining notes are on the crystal's structure and ground state.", "r²SCAN can give a metal moments that are too large, or that the real one lacks, and can choose the wrong order."], "values": {"mean_charges_e": {"Ti": 1.12, "B": -1.89, "Bi": -1.83}, "charges_of_unlike_sites_e": {"Ti1": 0.96, "Ti2": 1.17}, "mean_basin_volumes_Å3": {"Ti": 11.7, "B": 14.7, "Bi": 33.1}}, "structure": {"cell": {"a": 6.211, "c": 12.565}, "sites": [["Ti", "4c", 0, 0, 0], ["Ti", "16l", 0.1731, 0.6731, 0.1183], ["B", "8h", 0.3884, 0.8884, 0], ["Bi", "4a", 0, 0, 0.25]], "relaxed_in": "r²SCAN", "starting_structure": "a calculated one from the Alexandria database"}, "ground_state": {"method": "r²SCAN", "program": "our DFT code", "energy_above_hull_meV_per_atom": 88, "magnetic_order": "ferromagnetic"}, "run_times": {"this_property": ["Our DFT code, r²SCAN single point with Bader charges (16 atoms, 8×8×8 k-mesh, spin-polarised): 45 s on 16 vCPUs (AMD EPYC)."]}}